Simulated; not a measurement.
{"formula": "Cd2PoSe", "space_group": "P-4m2", "property": "electric field gradients and quadrupole couplings", "method": {"name": "r²SCAN+rVV10", "program": "dft", "known_error": "In our tests on 74 crystals, 83 quadrupole couplings of various elements lay typically 10% from the measured ones, and within 25% four times in five, though small ones can be far off."}, "notes": ["The gradients are for atoms at rest. Vzz is the tensor's principal value of largest size.", "Spin–orbit coupling is left out, which can move the gradients at and beside Po. In our tests it moved some heavy elements' by next to nothing, and Bi's in Bi₂Se₃ by over half.", "We haven't compared a gradient at Po with measurement, so the known error doesn't cover it.", "The remaining notes are on the crystal's structure and ground state.", "Nearly all the compounds of Po from which the hull is built are copies of like elements' compounds, so a missing competing phase is likelier than usual.", "Without spin–orbit coupling, the gap in r²SCAN+rVV10 of a compound of Pb, Bi or Po can be far wider than the real one, as it is in PbTe and Bi₂Te₃.", "With spin–orbit coupling a gap in r²SCAN+rVV10 is usually too narrow, so it needn't be nearer the real one than the gap without."], "values": {"sites": {"Cd": {"Vzz_1e21_V_per_m2": -1.57, "asymmetry": 0.63, "Vzz_axis": "at right angles to c"}, "Po": {"Vzz_1e21_V_per_m2": 18.7, "asymmetry": 0.0}, "Se": {"Vzz_1e21_V_per_m2": -5.99, "asymmetry": 0.0}}}, "structure": {"cell": {"a": 4.527, "c": 6.402}, "sites": [["Cd", "2g", 0, 0.5, 0.2761], ["Po", "1a", 0, 0, 0], ["Se", "1c", 0.5, 0.5, 0.5]], "relaxed_in": "r²SCAN+rVV10", "starting_structure": "a guess, made by putting other elements into another crystal's structure, with its cell estimated from like compounds, by learned potentials and a fit to DFT's volumes"}, "ground_state": {"method": "r²SCAN+rVV10", "program": "dft", "energy_above_hull_meV_per_atom": 30, "magnetic_order": "none"}, "run_times": {"this_property": ["r²SCAN+rVV10 single point with electric field gradients (4 atoms, 256 k-points): 13 s on 4 vCPUs (Intel Xeon)."]}}